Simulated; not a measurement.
{"series": "surface segregation, as the crystal changes (dopant: B; its sublattice: cation sites; face: (110); cover: none)", "what_changes": "the crystal", "about": "These values are gathered from the members' own records, and the series may have further members that aren't given here. A pair of members is compared in the methods that have both. The methods disagree on it if two put it in opposite orders, each by more than any stated margin, and it's otherwise too close to tell if one is within that margin. Signs are counted likewise. A percentage is null where the mean size is within the margin. Agreement between methods doesn't show that they're right.", "quantities": [{"quantity": "the segregation energy from a deep layer to the lowest site in the outermost layer of the atoms that it replaces, with any cover left in place, in eV", "methods_and_checks": ["Plane-wave PAW DFT on slabs in the DFT code, with no zero-point terms. The structures were relaxed with r²SCAN+rVV10, and any other method is a single point on those. This sort of step missed our check against measurements. Against 6 measured segregation enthalpies on Si(001) and Ge(001), r²SCAN+rVV10 was off by 0.29 eV on average (53% of their mean size), and too low in 4. On the same structures the error was 0.30 eV (53%) in HSE06-D3(BJ), 0.26 eV (47%) in rev-vdW-DF2, 0.28 eV (51%) in RPBE. Of 9 differences over 0.3 eV between those cases, r²SCAN+rVV10 had the right sign in 8, and was off by 0.39 eV (72%) on average. The references are all one laboratory's, from growth that may not have reached equilibrium, and no compound was checked. RPBE has no dispersion term, so can put a state that dispersion binds, as it does a large adsorbed molecule, far too high. The methods' agreement is therefore also counted without it. "], "members": [{"member": "AlAs", "r²SCAN+rVV10": -0.34, "HSE06-D3(BJ)": -0.32, "rev-vdW-DF2": -0.25, "RPBE": -0.26, "ωB97M-V": -0.32}, {"member": "GaAs", "r²SCAN+rVV10": -0.1, "HSE06-D3(BJ)": -0.08, "rev-vdW-DF2": 0.02, "RPBE": 0.02, "ωB97M-V": -0.05}, {"member": "GaP", "r²SCAN+rVV10": -0.16, "HSE06-D3(BJ)": -0.14, "rev-vdW-DF2": -0.05, "RPBE": -0.06, "ωB97M-V": -0.09}, {"member": "GaSb", "r²SCAN+rVV10": 0.03, "HSE06-D3(BJ)": 0.06, "rev-vdW-DF2": 0.11, "RPBE": 0.13}, {"member": "InAs", "r²SCAN+rVV10": -0.36, "HSE06-D3(BJ)": -0.35, "rev-vdW-DF2": -0.23, "RPBE": -0.28, "ωB97M-V": -0.36}, {"member": "InP", "r²SCAN+rVV10": -0.51, "HSE06-D3(BJ)": -0.51, "rev-vdW-DF2": -0.37, "RPBE": -0.45, "ωB97M-V": -0.47}], "agreement": {"margin": 0.03, "all methods but RPBE": {"on_each_member's_sign": {"agree": 4, "disagree": 0, "too_close_to_tell": 2}, "on_each_pair's_order": {"agree": 14, "disagree": 0, "too_close_to_tell": 1}}, "all methods": {"on_each_member's_sign": {"agree": 4, "disagree": 0, "too_close_to_tell": 2}, "on_each_pair's_order": {"agree": 14, "disagree": 0, "too_close_to_tell": 1}}, "HSE06-D3(BJ) against r²SCAN+rVV10": {"on_each_member's_sign": {"agree": 5, "disagree": 0, "too_close_to_tell": 1}, "on_each_pair's_order": {"agree": 14, "disagree": 0, "too_close_to_tell": 1}, "mean_difference": 0.0167, "mean_absolute_difference_as_percent_of_the_mean_size": 6.7, "mean_absolute_difference_in_changes_between_members_as_percent_of_their_mean_size": 4.9}, "rev-vdW-DF2 against r²SCAN+rVV10": {"on_each_member's_sign": {"agree": 4, "disagree": 0, "too_close_to_tell": 2}, "on_each_pair's_order": {"agree": 14, "disagree": 0, "too_close_to_tell": 1}, "mean_difference": 0.112, "mean_absolute_difference_as_percent_of_the_mean_size": 44.7, "mean_absolute_difference_in_changes_between_members_as_percent_of_their_mean_size": 11.7}, "ωB97M-V against r²SCAN+rVV10": {"on_each_member's_sign": {"agree": 5, "disagree": 0}, "on_each_pair's_order": {"agree": 9, "disagree": 0, "too_close_to_tell": 1}, "mean_difference": 0.036, "mean_absolute_difference_as_percent_of_the_mean_size": 12.2, "mean_absolute_difference_in_changes_between_members_as_percent_of_their_mean_size": 16.7}, "RPBE against r²SCAN+rVV10": {"on_each_member's_sign": {"agree": 4, "disagree": 0, "too_close_to_tell": 2}, "on_each_pair's_order": {"agree": 14, "disagree": 0, "too_close_to_tell": 1}, "mean_difference": 0.09, "mean_absolute_difference_as_percent_of_the_mean_size": 36.0, "mean_absolute_difference_in_changes_between_members_as_percent_of_their_mean_size": 10.4}}}, {"quantity": "the segregation energy from a deep layer to the lowest site in the second outermost layer of the atoms that it replaces, with any cover left in place, in eV", "methods_and_checks": ["Plane-wave PAW DFT on slabs in the DFT code, with no zero-point terms. The structures were relaxed with r²SCAN+rVV10, and any other method is a single point on those. This sort of step missed our check against measurements. Against 6 measured segregation enthalpies on Si(001) and Ge(001), r²SCAN+rVV10 was off by 0.29 eV on average (53% of their mean size), and too low in 4. On the same structures the error was 0.30 eV (53%) in HSE06-D3(BJ), 0.26 eV (47%) in rev-vdW-DF2, 0.28 eV (51%) in RPBE. Of 9 differences over 0.3 eV between those cases, r²SCAN+rVV10 had the right sign in 8, and was off by 0.39 eV (72%) on average. The references are all one laboratory's, from growth that may not have reached equilibrium, and no compound was checked. RPBE has no dispersion term, so can put a state that dispersion binds, as it does a large adsorbed molecule, far too high. The methods' agreement is therefore also counted without it. "], "members": [{"member": "AlAs", "r²SCAN+rVV10": -0.05, "HSE06-D3(BJ)": -0.08, "rev-vdW-DF2": -0.05, "RPBE": -0.02, "ωB97M-V": -0.06}, {"member": "GaAs", "r²SCAN+rVV10": -0.09, "HSE06-D3(BJ)": -0.13, "rev-vdW-DF2": -0.07, "RPBE": -0.05, "ωB97M-V": -0.11}, {"member": "GaP", "r²SCAN+rVV10": -0.12, "HSE06-D3(BJ)": -0.17, "rev-vdW-DF2": -0.11, "RPBE": -0.09, "ωB97M-V": -0.13}, {"member": "GaSb", "r²SCAN+rVV10": -0.07, "HSE06-D3(BJ)": -0.12, "rev-vdW-DF2": -0.04, "RPBE": -0.01}, {"member": "InAs", "r²SCAN+rVV10": -0.25, "HSE06-D3(BJ)": -0.3, "rev-vdW-DF2": -0.23, "RPBE": -0.22, "ωB97M-V": -0.27}, {"member": "InP", "r²SCAN+rVV10": -0.31, "HSE06-D3(BJ)": -0.36, "rev-vdW-DF2": -0.29, "RPBE": -0.3, "ωB97M-V": -0.32}], "agreement": {"margin": 0.03, "all methods but RPBE": {"on_each_member's_sign": {"agree": 6, "disagree": 0}, "on_each_pair's_order": {"agree": 11, "disagree": 0, "too_close_to_tell": 4}}, "all methods": {"on_each_member's_sign": {"agree": 4, "disagree": 0, "too_close_to_tell": 2}, "on_each_pair's_order": {"agree": 11, "disagree": 0, "too_close_to_tell": 4}}, "HSE06-D3(BJ) against r²SCAN+rVV10": {"on_each_member's_sign": {"agree": 6, "disagree": 0}, "on_each_pair's_order": {"agree": 12, "disagree": 0, "too_close_to_tell": 3}, "mean_difference": -0.045, "mean_absolute_difference_as_percent_of_the_mean_size": 30.3, "mean_absolute_difference_in_changes_between_members_as_percent_of_their_mean_size": 7.0}, "rev-vdW-DF2 against r²SCAN+rVV10": {"on_each_member's_sign": {"agree": 6, "disagree": 0}, "on_each_pair's_order": {"agree": 11, "disagree": 0, "too_close_to_tell": 4}, "mean_difference": 0.0167, "mean_absolute_difference_as_percent_of_the_mean_size": 11.2, "mean_absolute_difference_in_changes_between_members_as_percent_of_their_mean_size": 9.6}, "ωB97M-V against r²SCAN+rVV10": {"on_each_member's_sign": {"agree": 5, "disagree": 0}, "on_each_pair's_order": {"agree": 9, "disagree": 0, "too_close_to_tell": 1}, "mean_difference": -0.014, "mean_absolute_difference_as_percent_of_the_mean_size": 8.5, "mean_absolute_difference_in_changes_between_members_as_percent_of_their_mean_size": 4.4}, "RPBE against r²SCAN+rVV10": {"on_each_member's_sign": {"agree": 4, "disagree": 0, "too_close_to_tell": 2}, "on_each_pair's_order": {"agree": 11, "disagree": 0, "too_close_to_tell": 4}, "mean_difference": 0.0333, "mean_absolute_difference_as_percent_of_the_mean_size": 22.5, "mean_absolute_difference_in_changes_between_members_as_percent_of_their_mean_size": 15.0}}}]}